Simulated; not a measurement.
{"formula": "In3GaP4", "space_group": "P-43m", "property": "point defect", "of": {"defect": "Mg on Ga's site"}, "method": {"name": "DD-RSH-CAM supercell at one k-point, with the atoms held where r²SCAN left them after a search in PBEsol, and corrected for its size", "program": "VASP 6.6.1, with our DFT code for the band gap and the permittivities, and pydefect 0.10.1 for the correction", "known_error": "Four deep acceptors' levels were 0.4 to 1.2 eV deeper than measured."}, "notes": ["Charges from +1 to −1 were calculated, in a supercell of 48 atoms whose images lie 10.0 Å apart. There, at one mean-value k-point, away from Γ, VASP relaxed seven defect structures with PBEsol, and then, with r²SCAN, the best at each charge that the defect held. A relaxation stops, often at its first step in the second functional, once it is predicted to gain under 4 meV more in the first or 8 meV in the second, and that gain is counted. One that runs out of steps may have up to 50 meV left. The size correction (after Kumagai and Oba) uses a static permittivity of 12.5.", "Only the nearest neighbours are listed, so longer bonds may be left out.", "A shallow level's depth isn't the hybrid's own, since the model takes its mass and permittivity from the study in r²SCAN.", "The remaining notes are on the crystal's structure and ground state.", "The gap in r²SCAN is typically 20 to 30% too narrow, by our tests."], "caution": "Some of these results are doubtful; see the notes after them.", "structure": {"cell": {"a": 5.792}, "sites": [["In", "3c", 0, 0.5, 0.5], ["Ga", "1a", 0, 0, 0], ["P", "4e", 0.2388, 0.2388, 0.2388]], "relaxed_in": "r²SCAN", "starting_structure": "a calculated one from the Alexandria database"}, "values": {"host_band_gap_eV": 1.62, "stable_charges": [0, -1], "transition_levels": [{"charges": "0/-1", "above_valence_band_eV": 0.05, "below_conduction_band_eV": 1.57, "kind": "shallow acceptor"}]}, "ground_state": {"method": "r²SCAN", "program": "our DFT code", "energy_above_hull_meV_per_atom": 19, "magnetic_order": "none"}, "notes_on_the_results": {"notes": ["VASP then ran DD-RSH-CAM on two of the defect's structures and on the perfect cell, with the atoms held. Those are the states that were stable in r²SCAN or might become so, and the hybrid hasn't tested any other charge. The valence-band top is the perfect cell's highest level, moved by r²SCAN's step from its k-point to the true top, and the gap of 1.6 eV is DD-RSH-CAM's by our DFT code. DD-RSH-CAM's share of exact exchange falls from 100% at short range to 10% at long range, which is the inverse of the crystal's electronic permittivity, and is half way between at 0.4 Å.", "As the Fermi level rises through the gap, the defect's charge goes from 0 to −1. (0/−1) is shallow: no deeper state of its hole was found, and a hydrogen-like model with a calculated band mass of 0.59 free-electron masses binds it by roughly 0.051 eV. No positive state was found to be stable in the gap.", "Counting from the valence-band top, the study from r²SCAN's energies, in HSE06's gap of 1.6 eV, has (0/−1) shallow, about 0.051 eV from the valence-band top by a hydrogen-like model.", "At a charge of −1, it has 4 P at 2.51 Å, where Ga had 4 P at 2.40 Å.", "In DD-RSH-CAM some of the charge is in a band at a charge of 0, so that state is left out.", "These further numbers aren't settled. A state at a charge of 0 isn't counted, since some of the charge is in a band. If it is counted, then by DD-RSH-CAM's own states, at 0 and −1, (0/−1) lies 0.16 eV inside the valence band. The energy of so spread a hole depends on the cell. At its one k-point, the perfect crystal's highest filled level lies 0.55 eV below the valence-band top, and the hole gains up to 0.18 eV by exchange with itself."]}, "run_times": {"this_property": ["Our DFT code, r²SCAN DFPT permittivity and Born charges with their ground state (8 atoms, 108 k-points, 500-point k-mesh for the density and further k-points of its own for the field's response): 40 s on 4 vCPUs (AMD EPYC).", "Our DFT code, RPA@r²SCAN dielectric matrix at one q-point with its ground state (8 atoms, 4 k-points, 811 empty bands, 150 eV screening cutoff): 13 s on 16 vCPUs (AMD EPYC).", "Our DFT code, DD-RSH-CAM single point (8 atoms, 5×5×5 k-mesh): 34 s on 16 vCPUs (AMD EPYC).", "Our DFT code, DD-RSH-CAM's screened stand-in single point with band energies (8 atoms, 5×5×5 k-mesh, bands at 2 k-points): 42 s on 16 vCPUs (AMD EPYC).", "Our DFT code, r²SCAN single point (8 atoms, 54 k-points): 4 s on 4 vCPUs (Intel Xeon 6975P-C).", "Our DFT code, HSE06 single point with band energies (8 atoms, 5×5×5 k-mesh, bands at 2 k-points): 37 s on 16 vCPUs (AMD EPYC).", "Our DFT code, r²SCAN single point with band energies (8 atoms, 5×5×5 k-mesh, bands at 4 k-points): 7 s on 4 vCPUs (AMD EPYC).", "Our DFT code, r²SCAN DFPT Γ-point phonons, permittivity and Born charges with their ground state (8 atoms, 108 k-points, 500-point k-mesh for the density and further k-points of its own for the field's response): 28 s on 16 vCPUs (AMD EPYC).", "pydefect, finite-size charge corrections, 7 runs: 2 s each on 4 vCPUs (AMD EPYC), summing to 14 s.", "Its runs, timed or not, include those on the perfect crystal, and the semilocal search for the defect's structures."]}}